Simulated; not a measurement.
{"formula": "ErAg2In", "space_group": "Fm-3m", "property": "orbital make-up of the electronic states", "method": {"name": "r²SCAN, with Löwdin's projections of the states", "program": "our DFT code", "known_error": "In our tests on 61 crystals, our DFT code and VASP agreed within 0.05 eV on a centre and 1 point on a share nine times in ten, but another choice of orbitals often changes a share by 10 to 60% of itself, and typically moves a centre by 0.1 eV, or by 0.3 for an early metal's d and 0.7 for a metal's p."}, "notes": ["Our DFT code projects the states on free atoms' orbitals, made orthogonal by Löwdin's method, and our own script averages over energy, so counts and shares are approximate.", "A shell's centre is the mean energy of the middle 80% of its filled states, over all its element's atoms, and its marks are the means around their 10% and 90% points. Its count includes its share of the bonds, so a formally empty shell has one too.", "Energies are from the Fermi level, and states are counted down to −12 eV, or −17 for Er 5d, In 5s and In 5p. A shell may have gaps between its marks, so its centre is a mean and needn't be a level. Weight in a distant band can pull a mark far out, and the centre too.", "Densities of states are of both spins, and are converged to about 5%, except beside narrow peaks and in dips. Those at the Fermi level are averaged over about 0.1 eV, so beside a steep edge they take in its tail.", "The rest of the states lies in shells that aren't named, such as most elements' outer s, or in no orbital, as between the atoms. Most metals' empty p shells aren't projected on, so their neighbours' counts and shares take in part of that weight.", "The d shell of Er is wide enough to take in part of the neighbours' states, so its weight in the filled states and at the Fermi level can be too high.", "These states are calculated without spin–orbit coupling, which would split In 5p.", "The remaining notes are on the crystal's structure and ground state.", "Er is calculated as trivalent, with its 4f electrons held in the core, so their moment and levels are left out. Its PAW file is pslibrary's, regenerated with an added f projector that was set by agreement with VASP."], "values": {"filled_shells": {"Er 5d": {"electrons_per_atom": 2.3, "centre_eV": -2.45, "lower_mark_eV": -6.3, "upper_mark_eV": -0.3}, "Ag 4d": {"electrons_per_atom": 9.7, "centre_eV": -5.33, "lower_mark_eV": -5.9, "upper_mark_eV": -4.5}, "In 5s": {"electrons_per_atom": 1.2, "centre_eV": -6.11, "lower_mark_eV": -7.8, "upper_mark_eV": -2.2}, "In 5p": {"electrons_per_atom": 2.7, "centre_eV": -2.59, "lower_mark_eV": -5.8, "upper_mark_eV": -0.5}}, "states_at_the_fermi_level_per_eV_per_atom": 0.33, "mean_states_per_eV_per_atom_in_ranges_from_the_fermi_level": {"−1.5 to 0 eV": 0.45, "−0.3 to 0 eV": 0.35, "0 to 0.3 eV": 0.28, "0 to 1.5 eV": 0.27}, "shares_at_the_fermi_level_percent": {"Er 5d": 55, "In 5p": 24, "Ag 4d": 7, "In 5s": 2, "the rest": 13}, "states_at_the_fermi_level_per_eV_per_atom_of_its_element": {"Er 5d": 0.71, "Ag 4d": 0.046, "In 5s": 0.02, "In 5p": 0.32}}, "structure": {"cell": {"a": 6.894}, "sites": [["Er", "4a", 0, 0, 0], ["Ag", "8c", 0.25, 0.25, 0.25], ["In", "4b", 0.5, 0.5, 0.5]], "relaxed_in": "r²SCAN", "starting_structure": "a measured one from the Crystallography Open Database"}, "ground_state": {"method": "r²SCAN", "program": "our DFT code", "energy_above_hull_meV_per_atom": 0, "magnetic_order_without_4f_moments": "none"}, "notes_on_the_results": {"notes": ["Within 1.5 eV of the Fermi level the density of states, per eV and atom and averaged over about 0.1 eV, is highest (0.53) at −0.50 eV. Within 1.5 eV of the Fermi level it is lowest (0.20) at +0.60 eV."]}, "run_times": {"this_property": ["Our DFT code, r²SCAN single point with density of states (4 atoms, 9×9×9 k-mesh, 17×17×17 k-mesh for the density of states): 7 s on 4 vCPUs (AMD EPYC)."]}}